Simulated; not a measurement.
{"formula": "AgCdAlTe3", "space_group": "Cm", "property": "surface energy and band edges", "of": {"face": "(1 1 0)", "terminations": ["Ag, with Te at 0.67 Å beneath it as cut", "Te, with Al at 0.69 Å, Te at 1.36 Å and Cd at 2.08 Å beneath it as cut"]}, "method": {"name": "r²SCAN+rVV10 on a slab", "program": "dft"}, "notes": ["The cut breaks 4.4 Ag–Te (2.75 to 2.79 Å), 2.2 Al–Te (2.70 Å) and 2.2 Cd–Te (2.81 Å) bonds per nm², for the two new faces together.", "The slab's two sides differ, so its energy and stress are their means, and any pair of numbers is in the order of the terminations.", "The slab is bare and stoichiometric. A learned potential (PET-OMat) chose its cut.", "The values leave out spin–orbit coupling.", "The remaining notes are on the crystal's structure and ground state.", "r²SCAN+rVV10 puts Cu's and Ag's filled d levels too high, so such a compound's gap is typically 0.6 to 1.1 eV too narrow, and can close."], "caution": "Some of these results are doubtful; see the notes after them.", "values": {"mean_surface_energy_J_per_m2": null, "ionisation_energy_eV": null, "electron_affinity_eV": null}, "structure": {"cell": {"a": 14.828, "b": 4.427, "c": 6.434, "beta": 115.74}, "sites": [["Ag", "2a", 0, 0, 0], ["Cd", "2a", 0.3283, 0, 0.3257], ["Al", "2a", 0.6595, 0, 0.6421], ["Te", "2a", 0.1602, 0, 0.8833], ["Te", "2a", 0.5014, 0, 0.2558], ["Te", "2a", 0.8242, 0, 0.5899]], "relaxed_in": "r²SCAN+rVV10", "starting_structure": "a calculated one, made by putting other elements into a structure from the Materials Project or the Crystallography Open Database and relaxing it with the learned potential PET-OMat", "slab": {"atoms": 36, "thickness_A": 25.2, "surface_cell": {"a": 6.43, "b": 7.74, "gamma": 114.6}}}, "ground_state": {"method": "r²SCAN+rVV10", "program": "dft", "energy_above_hull_meV_per_atom": 20, "magnetic_order": "none"}, "notes_on_the_results": {"notes": ["As cut, the slab seems to have an electric field inside, from a polar cut or from charge that passes between its sides, and it wasn't relaxed. Another termination of this face needn't have one. Such a field tilts a slab's levels, and makes its energy depend on its thickness. So its figures are unreliable, and none is given as a value."], "on_the_method": {"known_error": "None applies, since it gives no value."}}, "run_times": {"this_property": ["The learned potential PET-OMat, first guess at the structure, which DFT may not use (6 atoms): 8 s on 4 vCPUs (AMD EPYC).", "The learned potential PET-OMat, screening and relaxations of candidate slabs, 5 runs (at most 128 atoms): from 44 s (1 face) to 3.7 min (15 faces) on 16 vCPUs (AMD EPYC), summing to 7.7 min.", "r²SCAN+rVV10 relaxation in a fixed cell (30 atoms, 8 k-points, cell with vacuum, 6 steps): 86 s on 4 vCPUs (AMD EPYC 9R45).", "r²SCAN+rVV10 single point, 2 runs: 17 s (6 atoms, 240 k-points) and 3.5 min (30 atoms, 15 k-points, cell with vacuum) on 4 vCPUs.", "r²SCAN+rVV10 single point (6 atoms, 1,170 k-points): 4 s on one H100 GPU.", "r²SCAN+rVV10 relaxation in a fixed cell (48 atoms, 8 k-points, cell with vacuum, 7 steps): 84 s on 16 vCPUs (AMD EPYC).", "r²SCAN+rVV10 single point, 24 runs: from 9 s (12 atoms, 96 k-points) to 4.7 min (72 atoms, 35 k-points, cell with vacuum) on 16 vCPUs (AMD EPYC), summing to 31 min.", "r²SCAN+rVV10 single point, 3 runs (6 atoms): from 20 s (168 k-points) to 29 s (210 k-points) on 4 vCPUs (AMD EPYC), summing to 75 s.", "r²SCAN+rVV10 single point with band energies (48 atoms, 15 k-points, bands at 17 k-points, cell with vacuum): 2.2 min on 16 vCPUs (AMD EPYC).", "r²SCAN+rVV10 single point with band energies, 2 runs (6 atoms, bands at 1 k-point): 9 s (72 k-points) and 14 s (135 k-points) on 4 vCPUs (AMD EPYC).", "HSE06 single point with band energies (6 atoms, 72 k-points, bands at 2 k-points): 17 s on 16 vCPUs (AMD EPYC).", "HSE06 single point (6 atoms, 72 k-points): 35 s on 16 vCPUs (AMD EPYC).", "HSE06 single point (30 atoms, 6 k-points, cell with vacuum): 1.7 min on 16 vCPUs (AMD EPYC).", "Together these used 12 vCPU-hours and 4 s of an H100.", "These runs were for 8 cuts of its faces together."]}}